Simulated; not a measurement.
{"formula": "Y3PdO", "space_group": "Cmcm", "property": "plasma frequency and Fermi velocity", "method": {"name": "r²SCAN", "program": "The DFT code and BoltzTraP2 26.3.1", "known_error": "In our tests on 28 metals, its plasma frequencies missed the measured ones by 13% in the median and were mostly too high, most of all in the magnets Fe and FeSn, at 1.7 and 2.6 times the measured."}, "notes": ["BoltzTraP2 interpolated the bands from 460 irreducible k-points. The sums over the Fermi surface are at 300 K, without spin–orbit coupling. The plasma frequency is Drude's, unscreened. All electrons are taken to have one mean free path λ, which isn't calculated. Correlations that make electrons heavier are left out."], "caution": "The crystal's structure or ground state is in some doubt; see the notes after the results.", "structure": {"cell": {"a": 3.655, "b": 12.256, "c": 9.282}, "sites": [["Y", "4c", 0, 0.0625, 0.25], ["Y", "8f", 0, 0.3713, 0.0635], ["Pd", "4c", 0, 0.752, 0.25], ["O", "4a", 0, 0, 0]], "relaxed_in": "r²SCAN", "starting_structure": "a calculated one from the Alexandria database"}, "values": {"plasma_frequency_eV": 2.57, "rms_fermi_velocity_1e5_m_per_s": 2.74, "resistivity_times_mean_free_path_1e-16_ohm_m2": 22.0, "lowest_plasma_frequency_eV": 1.54, "highest_plasma_frequency_eV": 3.16, "resistivity_times_mean_free_path_along_best_axis_1e-16_ohm_m2": 14.8, "resistivity_times_mean_free_path_along_worst_axis_1e-16_ohm_m2": 49.9}, "ground_state": {"method": "r²SCAN", "program": "dft", "energy_above_hull_meV_per_atom": 59, "magnetic_order": "none", "kind_of_order_is_decided_in_this_method": false}, "notes_on_the_results": {"notes": ["The plasma frequency is 3.16 eV along a, 2.73 along c and 1.54 along b, with a root mean square of 2.57. On their own k-mesh, these sums have 0.70 states per eV and atom at the Fermi level.", "The resistivity times λ is 14.8 × 10⁻¹⁶ Ω m² along a, 20.4 along c and 49.9 along b, with a harmonic mean of 22.0.", "The remaining notes are on the crystal's structure and ground state.", "The magnetic order is undecided, since the lowest states are too close to rank with confidence."]}, "run_times": {"this_property": ["r²SCAN single point with band energies, 5 runs (10 atoms, 288 k-points): from 11 s (bands at 88 k-points) to 22 s (bands at 460 k-points) on 16 vCPUs (AMD EPYC), summing to 79 s.", "BoltzTraP2, band interpolation and Boltzmann transport, 3 runs (10 atoms, 7 bands): from 3 s (88 irreducible k-points) to 4 s (460 irreducible k-points) on 4 vCPUs (AMD EPYC), summing to 10 s.", "Together these used 22 vCPU-minutes."]}}